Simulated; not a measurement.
{"formula": "Rb2NiSnF6", "space_group": "Fm-3m", "property": "band gap", "method": {"name": "HSE06, without phonons or spin–orbit coupling, but for the values that name the coupling", "program": "dft", "known_error": "In our tests on 44 magnetic insulators of 3d metals, HSE06 missed the measured gap, mostly an edge of absorption, by 0.7 eV on average, and was usually too wide."}, "notes": ["Whether the gap is direct is judged in the zone of the magnetic cell, which is twice as large as the crystal's primitive cell and folds its bands.", "Excitations within a partly filled d shell can absorb light far below this gap.", "That is with the moments along c, and is only an estimate, since a magnet's band edges may be other states in the two methods.", "The remaining notes are on the crystal's structure and ground state.", "r²SCAN+U can choose the wrong magnetic order, or give one to a crystal that really has none."], "caution": "The crystal's structure or ground state is in some doubt; see the notes after the results.", "structure": {"cell": {"a": 8.728}, "sites": [["Rb", "8c", 0.25, 0.25, 0.25], ["Ni", "4a", 0, 0, 0], ["Sn", "4b", 0.5, 0.5, 0.5], ["F", "24e", 0.2311, 0, 0]], "relaxed_in": "r²SCAN+U (U = 2.4 eV on Ni)", "starting_structure": "a calculated one from the Alexandria database"}, "values": {"band_gap_eV": 4.45, "gap_type": "indirect", "least_direct_gap_eV": 4.63, "band_gap_with_spin_orbit_eV": 4.43, "sizes_of_the_largest_moments_within_atomic_spheres_μB": {"Ni": 1.75}}, "ground_state": {"method": "r²SCAN+U", "program": "dft", "energy_above_hull_meV_per_atom": 105, "band_gap_eV": 3.49, "band_gap_with_spin_orbit_eV": 3.46, "magnetic_order": "antiferromagnetic"}, "notes_on_the_results": {"notes": ["The gap with spin–orbit coupling is HSE06's, less the 0.02 eV that the coupling takes from the gap in r²SCAN+U on this structure.", "The remaining notes are on the crystal's structure and ground state.", "The lowest calculated mixture of competing phases rests on the fitted energy of Ni, with which that metal's compounds are usually off by 0.1 eV for each of its atoms, and seldom by over 0.3. Alloys and other metal-rich compounds of Ni are left out in r²SCAN+U, and one of them might lower the mixture."]}, "run_times": {"this_property": ["HSE06 single point with band energies (20 atoms, 25 k-points, bands at 4 k-points, spin-polarised): 53 s on 16 vCPUs (Intel Xeon)."]}}